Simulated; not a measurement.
{"reaction": "[MoOF₃(OH)(H₂O)]⁻ + HF ⇌ [MoOF₄(H₂O)]⁻ + H₂O", "what": "Exchange of hydroxide, oxide or water for HF, to give Mo(V) with 4 × fluoride, at a net charge of −1", "ligand": {"name": "fluoride", "as_a_neutral_molecule": "HF", "SMILES_without_its_movable_protons,_and_with_its_donors_numbered": "[F-:1]"}, "about": "An equilibrium in water at 25 °C and infinite dilution, of the sort that decides what wet etches, cleans and polishes dissolve and keep in solution. A complex here has one central atom, and is given in its lowest form found, with whatever number of bound waters that has. Ions and ligands are crossed to fill series, so many of these species would really precipitate, polymerise or react further, or form too slowly to be seen, and none of that is considered.", "series": ["Exchange of hydroxide, oxide or water for HF, to give M(V) with 4 × fluoride, at a net charge of −1", "Exchange of hydroxide, oxide or water for L, with a charge of 0, to give Mo(V) with 4 × L, at a net charge of −1", "Exchange of hydroxide, oxide or water for HF, to give Mo(V) with n × fluoride, at a net charge of −1", "Exchange of hydroxide, oxide or water for HF, to give Mo(V) with 4 × fluoride, at a net charge of q"], "method": {"solvent": "There are two models of the water, both inside a continuum. The fuller one gives each solute 12 explicit outer waters, beyond any that are bound to its centre. The other has no outer waters. The continuum has no hydrogen bonds, and hydrates small or highly charged ions too weakly, so without outer waters a reaction that neutralises charge is often too favourable by many powers of ten.", "structures": "The learned potential OrbMol-v2, with a cheap continuum and corrections from DFT, searched the number of bound waters, the donors, the protons' places, the shape and the conformation. The lowest forms were then relaxed in B3LYP-D4 by PySCF, in C-PCM water with SMD's radii, with def2-SVP on H to F, def2-TZVP on heavier atoms (less the main groups' f functions), and diffuse functions on N, chalcogens and halogens. They were ranked by their free energy in ωB97M-V, the main method, less 8 kJ/mol for each bound water, which is our estimate of its gain from outer waters. The lowest was given outer waters, as were any close second and any likely form with one or two more bound waters, which may last only among outer ones. The lowest of those was then taken, by that method and the potential's vibrations, or by DFT's own where those were in doubt. It's used in every method. The model with no outer waters uses the form from which that cluster was begun, which needn't be its own lowest. Except under its clusters, a species is described below as it is with no outer waters.", "outer_waters": "The learned potential searched about 250 arrangements of the outer waters on that form, and B3LYP-D4 relaxed the whole of the likeliest cluster in which the solute keeps its protons and ligands. Its vibrations are from one-sided differences of DFT's forces, less the potential's estimate of their anharmonic error. A solute X has the chemical potential of X(H₂O)₁₂, less that of (H₂O)₁₂ at a twelfth of the liquid's concentration. One minimum so stands for the liquid's many arrangements. Bound waters may come off as it relaxes, which leaves more than 12 outer ones, and those further ones are subtracted at water's own chemical potential. The solute's conformation isn't searched again among the waters, so it may keep an inner hydrogen bond that they would really open. A free ligand, or an ion with only water's ligands, usually has the mean of two or three independent searches. Any CCSD(T) value with outer waters is ωB97M-V's, plus what CCSD(T) changes in the reaction without them, in which each proton is for this counted as H₃O⁺ less H₂O. There is none if a species has another form among the waters.", "free_energies": "All methods share the terms for nuclear motion: a rigid rotor with B3LYP-D4's unscaled harmonic vibrations, from differences of its forces, with Grimme's free-rotor entropy for modes under about 100 cm⁻¹. Small imaginary wavenumbers, which waters' nearly free turns often give, count as real. The terms include the spin's multiplicity and the symmetry number, which for a complex and its clusters is that of its donors on the nearest ideal polyhedron, halved if it's chiral and its ligand isn't. A linear complex has the whole molecule's, if that is larger. Other forms, conformers and orbital degeneracy aren't counted. Solutes are at 1 mol/L, and water is the pure liquid.", "stand_ins": "So it searched again, with a closed-shell element standing in for the centre, for the forms and outer waters of [MoOF₃(OH)(H₂O)]⁻, and for the forms and outer waters of [MoOF₄(H₂O)]⁻. DFT relaxed both results with the real element, and the second was taken if it was clearly lower or a new form.", "energies": "Final energies are single points by PySCF, in the def2-TZVPD basis with density fitting, in SMD's continuum of water at 25 °C, with SMD18's radii for Br and I and at least 2 Å for each metal. Elements past Kr have def2's scalar-relativistic core potentials, and there is no other relativity, no spin–orbit coupling and no counterpoise correction. The second continuum is C-PCM, with 1.2 times the van der Waals radii (1.32 Å for H, and at least 2.4 Å for metals) and no surface tensions. The values in a vacuum are on the same structures. There most ions with two or more negative charges don't bind their last electrons, which only the basis holds in. Open shells are unrestricted. Several fillings of the centre's open shell were tried where its levels lie close.", "water": "With outer waters, a water molecule's chemical potential is the step from (H₂O)₁₂ to (H₂O)₁₃, by the means of about 16 searches of each. Without them, it's that of one molecule in the continuum, at 55.34 mol/L.", "properties": "Charges, spins and Wiberg's bond orders are of ωB97M-V's orbitals in SMD, in intrinsic atomic orbitals that are built on the free atoms' Hartree–Fock orbitals. The frontier levels are that calculation's too, where the lowest empty one is often a diffuse state, and the dipole is about the centre of mass.", "tests": "Of 464 species that were searched again with twice the starts, 13 came out over 14 kJ/mol lower with outer waters, which is 2.5 powers of ten in a constant, and 13 as much higher. The largest fall was 25 kJ/mol. Of 925 searches of outer waters on ions that had several, 1 ended over 25 kJ/mol above their middle one, or the lower of two. Such a stray is left out, but wouldn't be noticed in a complex with a ligand, which nearly always has only one. In 189 reactions with no outer waters, ωB97M-V/def2-QZVPPD was 2.9 kJ/mol from the main method on average (4.2% of their free energies' mean size). In 189 reactions with no outer waters, ωB97M-V by Psi4 was 0.9 kJ/mol from the main method on average (1.3% of their free energies' mean size).", "runs": "The runs below include those on rival forms, whose warnings needn't apply to the forms that are used."}, "results": [{"model": "with 12 outer waters", "equation": "[MoOF₃(OH)(H₂O)]⁻ + HF ⇌ [MoOF₄(H₂O)]⁻ + H₂O", "known_error": "We found too few measured constants of this sort to check it. As a rough guide, this is the check of our binding constants. Against 553 binding constants that were measured, or follow from measured constants, ωB97M-V's values with 12 outer waters were 2.5 powers of ten off on average (50% of their mean size), with a mean error of +1.8.", "scatter": "Independent searches of one solute's outer waters scatter by about 6 kJ/mol, which here is a standard deviation of about 1.5 in the value.", "log₁₀ K of exchange": {"ωB97M-V": 5.2, "PBE0-D3(BJ)": 4.2, "r²SCAN-D4": 3.6}, "agreement": "The 3 methods agree in sign, and span 1.6, or 31% of ωB97M-V's value. They share the structures and the model of the water, whose errors aren't in that spread."}, {"model": "with no outer waters", "equation": "[MoOF₃(OH)(H₂O)]⁻ + HF ⇌ [MoOF₄(H₂O)]⁻ + H₂O", "known_error": "We found too few measured constants of this sort to check it. As a rough guide, this is the check of our binding constants. Against 553 binding constants that were measured, or follow from measured constants, ωB97M-V's values with no outer waters were 9.3 powers of ten off on average (185% of their mean size), with a mean error of +9.3.", "log₁₀ K of exchange": {"ωB97M-V": 6.8, "PBE0-D3(BJ)": 6.3, "r²SCAN-D4": 6.8, "LC-ωPBE-D3(BJ)": 7.2}, "agreement": "The 4 methods agree in sign, and span 0.9, or 13% of ωB97M-V's value. They share the structures and the model of the water, whose errors aren't in that spread.", "in_another_continuum": {"ωB97M-V in C-PCM": 6.7}}], "free_energy's_parts_kJ_per_mol": {"ωB97M-V energy in a vacuum": -56.9, "ωB97M-V SMD solvation": 5.6, "B3LYP-D4 nuclear motion, with spin and symmetry": 12.4, "total with no outer waters": -38.8, "ωB97M-V change to the model with outer waters": 9.2, "total with 12 outer waters": -29.6}, "species": [{"species": "[MoOF₃(OH)(H₂O)]⁻", "spin": "doublet", "spins_tried": ["doublet"], "ωB97M-V_⟨S²⟩": 0.755, "coordination_number": 6, "shape": "distorted octahedral", "opposite_each_other": ["F and F", "F and OH", "H₂O and O"], "bonds_to_the_centre": [{"donor": "F", "B3LYP-D4_lengths_Å": [1.957, 1.96, 1.975], "ωB97M-V_bond_orders": [0.54, 0.53, 0.5]}, {"donor": "O", "B3LYP-D4_lengths_Å": [1.684], "ωB97M-V_bond_orders": [1.87]}, {"donor": "OH", "B3LYP-D4_lengths_Å": [1.955], "ωB97M-V_bond_orders": [0.7]}, {"donor": "H₂O", "B3LYP-D4_lengths_Å": [2.465], "ωB97M-V_bond_orders": [0.14]}], "ωB97M-V_charges_e": {"Mo": 1.9, "F, on average": -0.63, "H₂O": 0.09, "O": -0.59, "OH": -0.5}, "ωB97M-V_spin_on_the_centre": 0.94, "most_positive_proton": {"on": "O", "ωB97M-V_charge_e": 0.424, "B3LYP-D4_bond_length_Å": 0.971}, "ωB97M-V_levels_eV": {"highest filled": -8.449, "lowest empty": 0.639}, "ωB97M-V_dipole_D": 6.57, "ωB97M-V_SMD_solvation_energy_kJ_per_mol": -284.4, "B3LYP-D4_zero_point_energy_kJ_per_mol": 120.9, "symmetry_number": 1, "searched": {"relaxations by the learned potential": 352, "constitutions ranked by DFT": 12, "forms that DFT began to relax": 18}, "other_forms": [{"form": "[MoOF₃(OH)]⁻", "spin": "doublet", "shape": "trigonal bipyramidal", "donors": {"F": 3, "O": 1, "OH": 1}, "free_energy_above_it_with_no_outer_waters_kJ_per_mol": {"ωB97M-V": -3.3, "PBE0-D3(BJ)": -10.0, "r²SCAN-D4": -3.4, "LC-ωPBE-D3(BJ)": -7.4}}], "its_clusters_with_outer_waters": [{"hydrogen_bonds_given_to_the_outer_waters": 2, "hydrogen_bonds_taken_from_them": 5, "ωB97M-V_charge_on_them_e": -0.15, "B3LYP-D4_bonds_to_the_centre_Å": {"F": [1.968, 1.97, 1.994], "O": [1.678], "OH": [1.953], "H₂O": [2.388]}, "ωB97M-V_chemical_potential_less_that_with_no_outer_waters_kJ_per_mol": 3.0}]}, {"species": "HF", "spin": "singlet", "most_positive_proton": {"on": "F", "ωB97M-V_charge_e": 0.511, "B3LYP-D4_bond_length_Å": 0.936}, "ωB97M-V_most_negative_donor's_charge_e": -0.51, "ωB97M-V_levels_eV": {"highest filled": -14.327, "lowest empty": 2.126}, "ωB97M-V_dipole_D": 2.17, "ωB97M-V_SMD_solvation_energy_kJ_per_mol": -17.9, "B3LYP-D4_zero_point_energy_kJ_per_mol": 23.4, "symmetry_number": 1, "searched": {"relaxations by the learned potential": 88, "constitutions ranked by DFT": 1, "forms that DFT began to relax": 1}, "its_clusters_with_outer_waters": [{"hydrogen_bonds_given_to_the_outer_waters": 1, "hydrogen_bonds_taken_from_them": 2, "ωB97M-V_charge_on_them_e": 0.17, "ωB97M-V_chemical_potential_less_that_with_no_outer_waters_kJ_per_mol": -12.1}, {"hydrogen_bonds_given_to_the_outer_waters": 1, "hydrogen_bonds_taken_from_them": 1, "ωB97M-V_charge_on_them_e": 0.16, "ωB97M-V_chemical_potential_less_that_with_no_outer_waters_kJ_per_mol": -9.1}, {"hydrogen_bonds_given_to_the_outer_waters": 1, "hydrogen_bonds_taken_from_them": 2, "ωB97M-V_charge_on_them_e": 0.17, "ωB97M-V_chemical_potential_less_that_with_no_outer_waters_kJ_per_mol": -8.6}]}, {"species": "[MoOF₄(H₂O)]⁻", "spin": "doublet", "spins_tried": ["doublet"], "ωB97M-V_⟨S²⟩": 0.756, "coordination_number": 6, "shape": "distorted octahedral", "opposite_each_other": ["F and F", "F and F", "H₂O and O"], "bonds_to_the_centre": [{"donor": "F", "B3LYP-D4_lengths_Å": [1.949, 1.949, 1.952, 1.955], "ωB97M-V_bond_orders": [0.55, 0.55, 0.55, 0.54]}, {"donor": "O", "B3LYP-D4_lengths_Å": [1.675], "ωB97M-V_bond_orders": [1.93]}, {"donor": "H₂O", "B3LYP-D4_lengths_Å": [2.432], "ωB97M-V_bond_orders": [0.15]}], "ωB97M-V_charges_e": {"Mo": 1.94, "F, on average": -0.62, "H₂O": 0.1, "O": -0.56}, "ωB97M-V_spin_on_the_centre": 0.93, "most_positive_proton": {"on": "O", "ωB97M-V_charge_e": 0.428, "B3LYP-D4_bond_length_Å": 0.971}, "ωB97M-V_levels_eV": {"highest filled": -8.542, "lowest empty": 0.509}, "ωB97M-V_dipole_D": 5.07, "ωB97M-V_SMD_solvation_energy_kJ_per_mol": -265.9, "B3LYP-D4_zero_point_energy_kJ_per_mol": 91.5, "symmetry_number": 4, "searched": {"relaxations by the learned potential": 528, "constitutions ranked by DFT": 13, "forms that DFT began to relax": 16}, "other_forms": [{"form": "[MoOF₄]⁻", "spin": "doublet", "shape": "square pyramidal", "donors": {"F": 4, "O": 1}, "free_energy_above_it_with_no_outer_waters_kJ_per_mol": {"ωB97M-V": 5.0, "PBE0-D3(BJ)": -1.9, "r²SCAN-D4": 4.8, "LC-ωPBE-D3(BJ)": 0.7}}], "B3LYP-D4_harmonic_wavenumbers_cm⁻¹": "41 121 138 141 190 198 218 223 243 264 273 412 496 526 534 550 563 1006 1578 3757 3831", "B3LYP-D4_atoms_Å": "Mo 0.000 0.000 0.000; F -1.770 -0.365 -0.744; F -0.881 1.104 1.343; F 1.633 1.002 0.374; F 0.730 -0.346 -1.774; O -0.431 2.076 -1.192; O 0.298 -1.431 0.818; H -1.256 2.526 -0.945; H -0.475 1.978 -2.157", "its_clusters_with_outer_waters": [{"hydrogen_bonds_given_to_the_outer_waters": 2, "hydrogen_bonds_taken_from_them": 6, "ωB97M-V_charge_on_them_e": -0.09, "B3LYP-D4_bonds_to_the_centre_Å": {"F": [1.955, 1.957, 1.957, 2.007], "O": [1.672], "H₂O": [2.266]}, "ωB97M-V_chemical_potential_less_that_with_no_outer_waters_kJ_per_mol": -6.7}], "the_first_cluster's_B3LYP-D4_atoms_Å": "Mo 0.000 0.000 0.000; F -1.954 -0.018 0.092; F 0.017 0.827 1.829; F 1.818 0.660 -0.288; F -0.122 -0.276 -1.934; O -0.478 2.139 -0.576; O 0.329 -1.559 0.507; H -1.276 2.596 -0.189; H 0.192 2.845 -0.762; O -2.573 3.356 0.569; H -2.510 2.921 1.451; H -3.433 3.030 0.194; O -4.914 2.257 -0.297; H -4.571 1.629 -0.977; H -4.971 1.714 0.523; O -4.740 0.759 2.053; H -3.893 1.101 2.419; H -5.401 0.935 2.739; O -2.299 1.843 2.862; H -1.464 1.399 2.605; H -2.143 2.216 3.743; O 1.238 4.209 -0.980; H 1.233 4.682 -1.826; H 0.928 4.858 -0.289; O -3.745 0.377 -1.967; H -3.126 0.747 -2.636; H -3.148 0.116 -1.238; O 3.150 2.900 0.564; H 2.827 2.004 0.340; H 2.660 3.463 -0.074; O 0.483 5.672 1.143; H -0.491 5.826 1.132; H 0.626 4.889 1.726; O 1.211 3.362 2.517; H 1.977 3.216 1.913; H 0.635 2.601 2.327; O -2.269 6.015 1.030; H -2.520 6.509 0.235; H -2.466 5.066 0.817; O 2.317 0.149 3.289; H 1.506 0.383 2.799; H 2.681 1.005 3.559; O -1.664 1.248 -3.637; H -1.034 0.759 -3.068; H -1.476 2.182 -3.459"}], "run_times": ["a search by a learned potential (OrbMol-v2, with a cheap continuum), with single points and forces by B3LYP-D4 in C-PCM water in PySCF, 2 runs (9 to 10 atoms): 69 to 142 s each on 8 vCPUs (AMD EPYC).", "relaxation of the likeliest forms by B3LYP-D4 in C-PCM water, in PySCF, 4 runs (9 to 10 atoms): 269 to 302 s each on 8 vCPUs (AMD EPYC).", "a search by a learned potential (OrbMol-v2, with a cheap continuum and a closed-shell stand-in for the centre), with single points and forces by B3LYP-D4 in C-PCM water in PySCF, 2 runs (10 to 12 atoms): 123 to 168 s each on 8 vCPUs (AMD EPYC, Intel Xeon).", "a search by a learned potential (OrbMol-v2, with a cheap continuum), with single points by B3LYP-D4 in C-PCM water in PySCF, 3 runs (2 to 9 atoms): 18 to 113 s each on 8 vCPUs (AMD EPYC).", "relaxation of the likeliest forms by B3LYP-D4 in C-PCM water, in PySCF, 2 runs (2 to 3 atoms): 16 to 17 s each on 4 vCPUs (AMD EPYC).", "vibrations by B3LYP-D4 in C-PCM water, in PySCF, 5 runs (2 to 9 atoms): 5 to 202 s each on 4 vCPUs (AMD EPYC).", "def2-TZVPD single points in PySCF, in four functionals in SMD water, and in ωB97M-V also in C-PCM and a vacuum, 8 runs (2 to 10 atoms): 9 to 318 s each on 4 vCPUs (AMD EPYC, Intel Xeon).", "vibrations by B3LYP-D4 in C-PCM water, in PySCF (10 atoms): 124 s on 16 vCPUs (AMD EPYC).", "a search of outer waters by a learned potential (OrbMol-v2, with a cheap continuum), 6 runs (38 to 46 atoms): 374 to 866 s each on 32 vCPUs (AMD EPYC, Intel Xeon).", "relaxation with outer waters by B3LYP-D4 in C-PCM water, in PySCF, 9 runs (38 to 46 atoms): 313 to 1,939 s each on 16 vCPUs (AMD EPYC, Intel Xeon).", "a search of outer waters by a learned potential (OrbMol-v2, with a cheap continuum), with a closed-shell stand-in for the centre, 3 runs (43 to 46 atoms): 617 to 1,435 s each on 32 vCPUs (AMD EPYC, Intel Xeon).", "def2-TZVPD single points in PySCF, in three functionals in SMD water, 3 runs (43 to 46 atoms): 808 to 1,418 s each on 16 vCPUs (AMD EPYC).", "vibrations with outer waters by B3LYP-D4 in C-PCM water, in PySCF, 7 runs (38 to 46 atoms): 856 to 1,753 s each on 32 vCPUs (AMD EPYC, Intel Xeon).", "def2-TZVPD single points in PySCF, in three functionals in SMD water, 3 runs (38 atoms): 551 to 857 s each on 8 vCPUs (AMD EPYC, Intel Xeon)."]}